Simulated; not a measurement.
{"formula": "CsNaWS4", "space_group": "P2_1/m", "property": "electric field gradients and quadrupole couplings", "method": {"name": "r²SCAN+rVV10", "program": "dft", "known_error": "In our tests on 74 crystals, 83 quadrupole couplings of various elements lay typically 10% from the measured ones, and within 25% four times in five, though small ones can be far off."}, "notes": ["The gradients are for atoms at rest. Vzz is the tensor's principal value of largest size. A coupling is the size of eQVzz/h, for the isotope's tabulated quadrupole moment Q (Stone, IAEA, INDC(NDS)-0833, 2021). A site's number counts its element's sites in the structure's order.", "Spin–orbit coupling is left out, which can move the gradients at and beside W. In our tests it moved some heavy elements' by next to nothing, and Bi's in Bi₂Se₃ by over half.", "We haven't compared a gradient at W with measurement, so the known error doesn't cover it.", "The remaining notes are on the crystal's structure and ground state.", "The gap in r²SCAN+rVV10 is typically 20 to 30% too narrow, by our tests."], "caution": "Some of these results are doubtful; see the notes after them.", "values": {"sites": {"Cs": {"Vzz_1e21_V_per_m2": 4.27, "asymmetry": 0.96, "isotope": "133Cs", "quadrupole_coupling_size_MHz": 0.354, "highest_NQR_line_MHz": 0.068}, "Na": {"Vzz_1e21_V_per_m2": 0.51, "asymmetry": 0.72, "Vzz_axis": "along b", "isotope": "23Na", "quadrupole_coupling_size_MHz": 1.29, "highest_NQR_line_MHz": 0.701}, "W": {"Vzz_1e21_V_per_m2": 3.67, "asymmetry": 0.96}, "S1": {"Vzz_1e21_V_per_m2": 0.86, "asymmetry": 0.99, "isotope": "33S", "quadrupole_coupling_size_MHz": 1.45, "highest_NQR_line_MHz": 0.834}, "S2": {"Vzz_1e21_V_per_m2": -0.41, "asymmetry": 0.77, "isotope": "33S", "quadrupole_coupling_size_MHz": 0.693, "highest_NQR_line_MHz": 0.379}, "S3": {"Vzz_1e21_V_per_m2": -1.06, "asymmetry": 0.45, "isotope": "33S", "quadrupole_coupling_size_MHz": 1.77, "highest_NQR_line_MHz": 0.916}}}, "structure": {"cell": {"a": 6.347, "b": 6.993, "c": 9.66, "beta": 110.32}, "sites": [["Cs", "2e", 0.1983, 0.25, 0.4181], ["Na", "2e", 0.2833, 0.25, 0.966], ["W", "2e", 0.6895, 0.25, 0.817], ["S", "2e", 0.8936, 0.25, 0.6736], ["S", "2e", 0.8978, 0.25, 0.05], ["S", "4f", 0.5304, 0.4981, 0.2283]], "relaxed_in": "r²SCAN+rVV10", "starting_structure": "a calculated one from the Alexandria database"}, "ground_state": {"method": "r²SCAN+rVV10", "program": "dft", "energy_above_hull_meV_per_atom": 4, "magnetic_order": "none"}, "notes_on_the_results": {"notes": ["Where the asymmetry is near 1, Vzz's sign and axis say little."]}, "run_times": {"this_property": ["r²SCAN+rVV10 single point with electric field gradients (14 atoms, 96 k-points): 6 s on 16 vCPUs (AMD EPYC)."]}}